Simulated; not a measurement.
{"formula": "MnGeAs2", "space_group": "I-42d", "property": "relaxed structure and ground state", "method": {"name": "LAK", "program": "VASP 6.6.1", "in_general": "The crystal is relaxed with density functional theory in VASP, a plane-wave PAW code, using LAK, a meta-GGA functional, with spin. DFT starts from a learned potential's guess (PET-MAD or PET-OMat) where that lies near the starting structure, and from the starting structure too where the guess goes far. A few collinear magnetic orders are tried wherever a moment survives, and the relaxation keeps the starting symmetry unless such an order lowers it. All this is at 0 K, for perfectly ordered crystals, without zero-point energy, spin–orbit coupling, a Hubbard U or long-range dispersion forces. VASP gives the energies, forces and stresses, and our own optimiser moves the atoms and the cell, with the stress corrected for the finite cutoff."}, "values": {"volume_Å3_per_atom": 24.89, "density_g_per_cm3": 4.63, "formation_energy_eV_per_atom": -0.217, "band_gap_eV": 1.33, "least_direct_gap_eV": 1.41, "magnetic_order": "antiferromagnetic", "net_spin_moment_μB_per_formula_unit": 0.0, "largest_atomic_spin_moment_μB": 4.23}, "structure": {"cell": {"a": 5.928, "c": 11.333}, "sites": [["Mn", "4a", 0, 0, 0], ["Ge", "4b", 0, 0, 0.5], ["As", "8d", 0.2639, 0.25, 0.125]], "relaxed_in": "LAK", "starting_structure": "a calculated one from the Alexandria database", "before_relaxation": {"space_group": "I-42d", "cell": {"a": 5.791, "c": 11.388}, "sites": [["Mn", "4a", 0, 0, 0], ["Ge", "4b", 0, 0, 0.5], ["As", "8d", 0.2445, 0.25, 0.125]]}}, "notes_on_the_results": {"notes": ["Relaxed MnGeAs₂: space group I-42d, 8 atoms in the primitive cell, 24.89 Å³ per atom, 4.63 g/cm³", "Neighbours: Mn has 4 As at 2.58 Å [MnAs₄ tetrahedron]. Ge has 4 As at 2.48 Å [GeAs₄ tetrahedron]. As has 2 Ge at 2.48 Å and 2 Mn at 2.58 Å.", "Formation energy: −0.217 eV per atom, from antiferromagnetic δ-Mn (space group Im-3m, not its usual form), Ge (space group Fd-3m) and grey As (space group R-3m).", "Magnetism: antiferromagnetic, with no net moment. Spins are opposed in all of the Mn–Mn pairs at 4.10 Å and in none at 5.93 Å. The spins form alternating (001) layers, 2.8 Å apart. The moments within atomic spheres, whose radii are about 0.4 of each atom's shortest bond and so grow with it, are Mn ±4.23 μB.", "This is the lowest state found from six collinear starts. On the structure relaxed from parallel spins, rougher runs with fewer k-points give the states these energies in meV per Mn, by the share of Mn–Mn pairs that are opposed: this order (all at 4.12 Å and none at 5.95 Å), −81; 3/4 at 4.12 Å and half at 5.95 Å, −68; half at 4.12 Å and none at 5.95 Å, −49; half at 4.12 Å and all at 5.95 Å, −47; parallel, 0. With each relaxed and with the full k-points, this state lies 84 meV per Mn below parallel spins. The list leaves out further states, from −41 up. In the list, the state at 0 is a metal.", "Band gap (LAK): 1.33 eV, indirect, from Γ to the zone-boundary point k = (0, 0, 1). The least direct gap is 1.41 eV, at Γ. Here k is in the reciprocal axes of the conventional cell."]}, "run_times": {"this_calculation": ["The learned potential PET-OMat, first guess at the structure, which DFT may not use (8 atoms): 14 s on 4 vCPUs (AMD EPYC).", "VASP, LAK single point, 4 runs (8 atoms, spin-polarised, light settings): from 2.7 min (32 k-points) to 6.7 min (128 k-points) on 4 vCPUs (Intel Xeon), summing to 22 min.", "VASP, LAK single point, 6 runs (spin-polarised): from 3.2 min (8 atoms, 5×5×5 k-mesh) to 18 min (16 atoms, 64 k-points, light settings) on 16 vCPUs, summing to 71 min.", "The learned potential PET-OMat, finite-difference Hessian to precondition DFT's relaxation, 2 runs (8 atoms): 7 to 8 s each on 4 vCPUs (Intel Xeon).", "VASP, LAK relaxation, 2 runs (8 atoms, spin-polarised): 9.6 min (3×3×3 k-mesh, 4 steps) and 24 min (5×5×5 k-mesh, 6 steps) on 16 vCPUs (Intel Xeon).", "VASP, LAK single point with band energies (8 atoms, 5×5×5 k-mesh, bands at 74 k-points, spin-polarised): 6.9 min on 16 vCPUs (AMD EPYC).", "Together these used 31 vCPU-hours."]}}